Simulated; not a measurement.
{"formula": "Ni2Au", "space_group": "Fd-3m", "property": "electric field gradients and quadrupole couplings", "method": {"name": "r²SCAN", "program": "our DFT code", "known_error": "In our tests on 74 crystals, none a known magnet or with a U, 83 quadrupole couplings lay typically 10% from the measured ones, but small ones can be far off, and in four salts with nearly degenerate d orbitals Fe's Mössbauer splittings were mostly 1.6 to 3 times too large."}, "notes": ["The gradients are for atoms at rest. Vzz is the tensor's principal value of largest size. A coupling is the size of eQVzz/h, for the isotope's tabulated quadrupole moment Q (Stone, IAEA, INDC(NDS)-0833, 2021).", "Spin–orbit coupling is left out, which can move the gradients at and beside Au. In our tests it moved some heavy elements' by next to nothing, and Bi's in Bi₂Se₃ by over half.", "The gradient at Ni is less sure than the known error says. In our repeats of gradients over 0.3 × 10²¹ V/m² that passed our other checks, our DFT code's and VASP's sizes differed by over a quarter at 17 of 48 sites of Ni and 12 of 44 of Ir, against 4% of all others.", "The gradients are those of the magnetic state, whose order, uneven filling of the orbitals or slight distortion can give a site a gradient or an asymmetry that the structure's symmetry forbids. Where it makes a site's atoms differ, the largest is given. An NQR line leaves out the hyperfine field of that order, which would split it.", "The remaining notes are on the crystal's structure and ground state.", "r²SCAN can give a metal moments that are too large, or that the real one lacks, and can choose the wrong order."], "caution": "The crystal's structure or ground state is in some doubt; see the notes after the results.", "values": {"sites": {"Ni": {"Vzz_1e21_V_per_m2": 2.17, "asymmetry": 0.0, "Vzz_axis": "along ⟨111⟩", "isotope": "61Ni", "quadrupole_coupling_size_MHz": 8.5, "highest_NQR_line_MHz": 4.25}, "Au": {"Vzz_1e21_V_per_m2": 0.0}}}, "structure": {"origin_choice": 2, "cell": {"a": 6.731}, "sites": [["Ni", "16c", 0, 0, 0], ["Au", "8b", 0.375, 0.375, 0.375]], "relaxed_in": "r²SCAN", "starting_structure": "a calculated one from the Alexandria database"}, "ground_state": {"method": "r²SCAN", "program": "our DFT code", "energy_above_hull_meV_per_atom": 140, "magnetic_order": "ferromagnetic", "kind_of_order_is_decided_in_this_method": false}, "notes_on_the_results": {"notes": ["Among the atoms of Ni, Vzz lies along 4 different directions.", "By Löwdin's projections, Ni's d orbitals hold 8.90 electrons, and dxy + dx²−y² − (dxz + dyz)/2 − dz² is +0.14, with z along the axis of Vzz. These counts move charge from anions to cations, so they compare only between sites with like neighbours, and to about 0.03 electron. A positive imbalance makes Vzz more positive, but uneven p orbitals, which aren't counted, often outweigh it.", "The remaining notes are on the crystal's structure and ground state.", "The magnetic order is undecided, since the lowest states are too close to rank with confidence."]}, "run_times": {"this_property": ["Our DFT code, r²SCAN single point with electric field gradients, 2 runs (6 atoms, spin-polarised): 58 s (14×14×14 k-mesh) and 86 s (17×17×17 k-mesh) on 4 vCPUs (Intel Xeon).", "Our DFT code, r²SCAN single point (6 atoms, 12×12×12 k-mesh, spin-polarised): 79 s on 4 vCPUs (Intel Xeon).", "Together these used 15 vCPU-minutes."]}}